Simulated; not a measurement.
{"material": "amorphous B₅₆La₃₇Si₇ oxide", "nominal_atomic_percent": {"B": 22.09, "La": 14.6, "O": 60.55, "Si": 2.76}, "how_its_cells_were_made": "The learned potential PET-MAD-S 1.6 cooled 6 melts of about 100 atoms (starting temperature 3500 to 4200 K) at 95 to 110 K/ps, with its pressure corrected to DFT's, to 45% of their starting temperature, and then to 300 K in a few ps. VASP, in r²SCAN+rVV10 without spin, then relaxed each glass's atoms and volume at 0 K. Springs kept the hot anions from pairing. So fast a quench leaves more disorder than a real glass has, and the composition may really crystallise or unmix.", "cell": "Number 5 of 6. One cell's values scatter about the glass's.", "atoms_in_the_cell": {"B": 22, "La": 14, "O": 60, "Si": 3}, "structure": {"method": "A learned potential's quench, last relaxed in r²SCAN+rVV10 by our DFT code.", "cubic_cell_side_angstrom": 10.765, "positions_angstrom": {"B": [[0.28, 7.33, 0.39], [0.74, 4.5, 6.73], [6.03, 0.19, 8.86], [9.38, 2.96, 1.64], [4.44, 1.12, 1.41], [1.58, 3.89, 8.79], [7.89, 5.61, 6.33], [1.47, 10.6, 10.19], [9.07, 0.7, 2.73], [1.23, 6.55, 3.64], [8.58, 7.32, 0.48], [5.39, 3.49, 9.83], [8.03, 5.9, 8.47], [9.36, 10.41, 6.08], [3.01, 1.72, 4.45], [8.42, 9.26, 2.8], [3.06, 10.54, 5.63], [4.72, 7.26, 2.77], [0.81, 7.9, 8.64], [5.6, 5.19, 3.97], [3.45, 3.17, 0.58], [6.05, 0.64, 6.28]], "La": [[8.25, 2.73, 7.76], [2.51, 9.21, 2.37], [6.47, 1.77, 3.52], [9.41, 9.97, 9.11], [6.53, 8.54, 4.9], [0.79, 1.45, 6.72], [4.79, 3.58, 6.66], [3.09, 6.89, 5.78], [8.5, 5.53, 3.01], [1.27, 3.86, 2.84], [3.43, 9.68, 8.34], [10.15, 7.74, 5.51], [3.22, 6.22, 10.4], [5.98, 9.46, 0.53]], "O": [[0.01, 5.95, 3.52], [3.32, 1.95, 1.23], [7.28, 0.04, 9.34], [6.03, 2.98, 8.78], [3.08, 0.74, 6.64], [6.98, 6.73, 8.68], [1.27, 2.62, 9.29], [4.06, 3.21, 10.09], [8.23, 3.81, 1.05], [2.13, 7.61, 8.5], [0.9, 5.72, 6.22], [2.37, 5.8, 3.61], [7.08, 4.58, 6.65], [10.6, 3.13, 0.76], [4.3, 8.02, 3.82], [5.67, 6.24, 3.0], [5.7, 1.6, 1.32], [2.94, 0.27, 4.33], [10.74, 8.36, 7.69], [9.02, 1.57, 1.66], [0.15, 7.91, 9.91], [5.82, 10.73, 5.14], [8.64, 8.05, 3.4], [6.49, 4.19, 3.76], [4.27, 10.59, 1.83], [1.78, 2.33, 4.58], [5.26, 7.81, 6.86], [5.74, 0.05, 7.49], [3.0, 9.25, 5.96], [7.57, 6.34, 0.72], [4.77, 5.32, 5.04], [10.59, 10.25, 5.53], [1.43, 7.23, 1.06], [8.33, 4.91, 9.4], [7.94, 6.35, 5.21], [0.7, 0.67, 0.24], [4.36, 7.63, 1.51], [7.09, 9.64, 2.65], [8.42, 9.39, 6.11], [9.21, 0.69, 7.0], [4.51, 5.66, 8.13], [9.82, 6.87, 0.9], [2.39, 9.76, 10.7], [5.94, 4.5, 10.64], [8.61, 1.03, 3.95], [9.63, 1.7, 9.42], [1.93, 3.86, 7.39], [9.69, 3.55, 2.89], [1.33, 7.86, 4.08], [4.18, 2.38, 4.47], [1.5, 5.01, 9.46], [9.43, 10.13, 2.44], [4.95, 0.12, 9.68], [4.87, 7.93, 9.48], [6.5, 1.94, 6.23], [10.43, 3.64, 6.74], [8.27, 8.52, 0.0], [8.8, 6.03, 7.35], [1.18, 10.63, 8.83], [2.92, 4.27, 1.12]], "Si": [[5.42, 7.0, 8.24], [0.12, 2.07, 10.34], [7.51, 4.83, 0.07]]}}, "density": {"method": "The volume that VASP's r²SCAN+rVV10 gave after the learned potential's quench.", "known_error": "It was 4% from the measured density (root mean square) in 45 oxide glasses and dense films.", "g_per_cm3": 4.3}, "thermal_conductivity": {"method": "Calculated by the harmonic theory of Allen and Feldman, in r²SCAN+rVV10 without spin, by our plane-wave PAW DFT code. That relaxed the cell's atoms again at its volume, to 0.003 eV/Å, and found its force constants by perturbation theory, at 500 eV and Γ. They were interpolated to 4×4×4 wavevectors, with the long-ranged forces of the Born charges. A mode's diffusivity sums its couplings to the others by the heat flux, and we gave that sum's delta function a Gaussian's standard deviation of 1.4 meV, which is four spacings of the lower half of the modes. The modes have Bose–Einstein statistics, and the structure is frozen at every temperature. Anharmonicity, the long free paths of sound waves, any electrons' heat and a film's interfaces are left out.", "known_error": "It usually reads low, and it failed its check on films. For about 55 bulk oxide glasses at room temperature, it gave a median 0.8 of the measured value, and 0.65 to 1.1 for eight in ten. About a quarter of those were measured as diffusivities, which we multiplied by our own heat capacities. For 19 oxide and nitride films the median was 0.8 too, but that range was 0.5 to 1.6, and it predicted the changes between one laboratory's films no better than assuming none. In–Zn and In–Ga–Zn oxides read 0.45 to 0.75, and no oxide of Hf or Zr could be checked. Other temperatures are nearly unchecked, and the cold values can be much lower still, as Si₃N₄'s was at 100 K.", "at_300_k_w_per_m_k": 0.505, "along_x_y_and_z_at_300_k_w_per_m_k": [0.502, 0.549, 0.464], "by_temperature_w_per_m_k": {"100 K": 0.321, "150 K": 0.403, "200 K": 0.451, "250 K": 0.483, "300 K": 0.505, "400 K": 0.538, "500 K": 0.561, "600 K": 0.578}}, "dielectric_response": {"method": "Perturbation theory in r²SCAN+rVV10 by our DFT code, on a shifted 2×2×2 mesh, with the ions' part from the harmonic modes at Γ. One soft mode can dominate that part in a cell.", "known_error": "These weren't themselves checked against measurements. In 356 oxide cells both constants were a median 2% above those of a method in VASP, whose static constant erred by about 25% against measured oxides. That one was 1.6 to 1.8 times too high for five of nine films with much La or Zr, and only 0.4 to 0.6 of the four highest measured constants, those of Nb₂O₅, SrTa₂O₆, LaLuO₃ and a bismuth borate.", "electronic_dielectric_constant": 3.16, "static_dielectric_constant": 11.4, "mean_born_charges_e": {"B": 2.22, "La": 4.05, "O": -1.92, "Si": 3.3}}, "run_times": ["r²SCAN+rVV10 relaxation, perturbation theory with a field and Allen–Feldman sums in our DFT code (99 atoms): 433 s on 16 vCPUs (AMD EPYC)."]}